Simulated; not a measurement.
{"formula": "Sr2Ca(BO3)2", "space_group": "R-3m", "property": "point defect", "of": {"defect": "Ca on Sr's site"}, "method": {"name": "r²SCAN supercell at one k-point, searched from several starting structures in PBEsol, corrected for its size, and set against HSE06's band edges", "program": "VASP 6.6.1, with our DFT code for the band edges and the permittivity, and pydefect 0.10.1 for the correction"}, "notes": ["Charges from +2 to −2 were calculated, in a supercell of 66 atoms whose images lie 10.0 Å apart. There, at one mean-value k-point, away from Γ, VASP relaxed 15 defect structures with PBEsol, and then, with r²SCAN, the best at each charge that the defect held. A relaxation stops, often at its first step in the second functional, once it is predicted to gain under 4 meV more in the first or 8 meV in the second, and that gain is counted. One that runs out of steps may have up to 50 meV left. The size correction (after Kumagai and Oba) uses a static permittivity of 8.8 to 12.8 by axis.", "An electron that might trap itself beside it wasn't sought. Only the nearest neighbours are listed, so longer bonds may be left out.", "The remaining notes are on the crystal's structure and ground state.", "The gap in r²SCAN is typically 20 to 30% too narrow, by our tests."], "caution": "Some of these results are doubtful; see the notes after them.", "structure": {"cell": {"a": 5.293, "c": 17.506}, "sites": [["Sr", "6c", 0, 0, 0.2103], ["Ca", "3a", 0, 0, 0], ["B", "6c", 0, 0, 0.4224], ["O", "18h", 0.1504, 0.8496, 0.5773]], "relaxed_in": "r²SCAN", "starting_structure": "a calculated one from the Open Quantum Materials Database"}, "values": {"stable_charges": null, "transition_levels": null, "formation_energy_with_fermi_level_at_valence_band_top_eV": null, "formation_energy_with_fermi_level_in_mid_gap_eV": null}, "ground_state": {"method": "r²SCAN", "program": "our DFT code", "energy_above_hull_meV_per_atom": 30, "magnetic_order": "none"}, "notes_on_the_results": {"notes": ["The band edges are HSE06's, by our DFT code, 5.2 eV apart. Aligned by the mean electrostatic potential, HSE06's valence-band top lies 0.80 eV below r²SCAN's, and its conduction-band bottom 0.25 eV above r²SCAN's, whose gap is 4.17 eV with the supercell's settings. Unless it is said below, a deep level stays put while those edges move, so its depth changes by that edge's shift.", "The defect's levels aren't settled, since at a charge of −2 the whole cell rearranged. Started from the same rearrangement, the perfect supercell falls by 1.16 eV in PBEsol, so at the search's rough settings the crystal itself isn't stable.", "The study goes on without counting those runs of the defect, so none of the numbers below is settled. That leaves no calculated state at a charge of −2, though one there may be stable. It may lie far lower, so any formation energy below may be far too high, and any charge beyond those that were calculated is a guess. The states that are counted give no level in the gap.", "At a charge of 0, it has 9 O at 2.54 to 2.73 Å and 3 B at 3.11 Å, where Sr had 9 O at 2.71 Å and 3 B at 3.11 Å.", "Formation energy, not settled: 0.54 eV with the Fermi level in mid-gap (0.54 eV at the valence-band top and 0.54 eV at the conduction-band bottom), under the conditions of growth that favour the defect most, with chemical potentials, counted from the elements at 0 K, of −5.34 eV for Ca and −5.16 eV for Sr, in equilibrium with solid Ca₃(BO₃)₂ from the Materials Project and solid Sr₃(BO₃)₂ from the Materials Project. These energies put the crystal 30 meV per atom above its competing phases of other formulas, so it is taken as level with them, which narrows the chemical potentials' range or fixes them.", "At a charge of −2 at least one starting structure didn't settle, or rearranged the whole cell, and is left out. Not every starting structure settled in the search for a distortion that traps a hole at a charge of 0, so a lower state at a charge of +1 may have been missed.", "These further numbers aren't settled. A state at a charge of −2 isn't counted, since the whole cell rearranged. If it is counted, then by r²SCAN's own states, at 0 and −2, (0/−2) lies 0.65 eV below the conduction-band bottom. A rearranged cell's energy may include the 1.16 eV that the perfect supercell gains too. At a charge of +1 the search for a trapped hole found one that is bound by 0.76 eV, but without the hole that structure relaxes in PBEsol to 1.18 eV below the counted one at 0. The distortion that traps the hole costs 1.17 eV, so that its light would peak at 3.29 eV.", "The remaining notes are on the crystal's structure and ground state.", "Another structure of this formula, one from OQMD in space group C2/m, lies 27 meV per atom below the crystal."], "on_the_method": {"known_error": "This sort of defect wasn't checked systematically, but donors' levels deeper than 0.1 eV were 0.4 eV from measured ones on average, and anion vacancies' 0.6 eV; formation energies were 0.5 eV off for Schottky and Frenkel pairs, nearly all in halides, and a like calculation of neutral oxygen vacancies was 0.8 eV off."}}, "run_times": {"this_property": ["Our DFT code, r²SCAN single point (11 atoms, 108 k-points): 6 s on 4 vCPUs (AMD EPYC).", "Our DFT code, HSE06 single point with band energies (11 atoms, 50 k-points, bands at 1 k-point): 22 s on 16 vCPUs (AMD EPYC).", "Our DFT code, r²SCAN single point with band energies (11 atoms, 196 k-points, bands at 4 k-points): 11 s on 4 vCPUs (AMD EPYC).", "Our DFT code, r²SCAN DFPT Γ-point phonons, permittivity and Born charges with their ground state (11 atoms, 108 k-points, further k-points of its own for the field's response): 19 s on 16 vCPUs (AMD EPYC).", "pydefect, finite-size charge corrections, 20 runs: 2 to 5 s each on 4 vCPUs (AMD EPYC), summing to 57 s.", "Its runs, timed or not, include those on the perfect crystal, and any on an element, but not those behind its hull of competing phases."]}}